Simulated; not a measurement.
{"step": "H in the O vacancy → the vacancy + H on a nearby anion, in a cell of charge +1", "site": "a vacancy of O", "place": "1.1 Å into the amorphous Al₂O₃ from interface 1, the Ga face, (0001), of Al₀.₂₅Ga₀.₇₅N under Al₂O₃", "stack": "Al₂O₃ on Al₀.₂₅Ga₀.₇₅N(0001)", "series": ["the reactions of one O vacancy (at O164, a vacancy of O) in a stack of Al₂O₃ on Al₀.₂₅Ga₀.₇₅N(0001), by the reagent", "the step H in the O vacancy → the vacancy + H on a nearby anion, in a cell of charge +1, at the O vacancy of amorphous Al₂O₃ in a stack of Al₂O₃ on Al₀.₂₅Ga₀.₇₅N(0001), by its depth at interface 1, the Ga face, (0001), of Al₀.₂₅Ga₀.₇₅N under Al₂O₃"], "model": "The clean cell has 285 atoms and is 11.5 × 11.5 Å in the plane. It repeats 13 Å of Al₀.₂₅Ga₀.₇₅N and 11 Å of amorphous Al₂O₃, with no vacuum. The cell is a periodic stack of 13 Å of Al₀.₂₅Ga₀.₇₅N(0001), at GaN's r²SCAN lattice in the plane, and 11 Å of amorphous Al₂O₃, of about 3.2 g/cm³. The alloy's Al atoms lie at random, while its band edges are those of an ordered crystal. The channel's two faces have 12 N–Al, 10 Ga–O, 4 Al–O, 3 N–H and 1 Ga–H bonds. The film has just enough oxygen to close every shell. The learned potentials NEP89 and PET-MAD melted the film and cooled it over about 110 ps, with restraints that kept the faces' chosen bonds, the layers and a small dipole, and hindered its crystallising. It was chosen from several such quenches for a clean gap and a weak field in the channel, in r²SCAN, as Al₂O₃ on GaN(0001), whose elements were then changed. r²SCAN made and undid 24 defects in it, to let it settle, and relaxed its atoms and its period. A real interface has many local structures, and this is only one model. The disorder of so small a cell leaves a built-in field of about 0.6 V/nm in the film, in HSE06, which shifts its levels with depth. The Al₂O₃ has partly ordered, following the crystal, with its O in five planes, so it is no true glass, though its band edges are taken as the glass's.", "method": "Plane-wave PAW DFT in our DFT code, with waves that fade out about a cutoff of 510 eV and end at 561, the one k-point (¼, ¼, ¼) and 0.01 eV of Gaussian smearing. A model of springs sketched routes for this step, with its possible partners and the sides from which they meet. A learned potential followed those, and proposed 4 routes. The meta-GGA r²SCAN took a single point at each one's top, and relaxed the ends of each, with all atoms free in a fixed lattice. It ran a climbing-image nudged elastic band of five inner images on 3 of them, and the one with about the lowest top is given, with a preference for the named bonds and for low ends. The screened hybrid HSE06 then relaxed that route's ends and band again. The values in the double range-separated hybrid HISS are single points on HSE06's structures. A charge's periodic images are removed by this study's own solution of Komsa and Pasquarello's model for layered dielectrics. A band edge is the bulk's in the same functional, lined up by the potential in its layer. Every functional's start, top and end were solved with a search for lower electronic states. This is one step at one site of one model, and another mechanism can be lower. The energies have no vibrations, tunnelling or temperature.", "known_errors": "Against 10 measured activation energies of H₂'s reaction with dangling bonds and of the H's loss, with zero-point terms, HSE06 was 0.35 eV off on average (16% of their size). That missed our marks, but beat predicting no change between like cases. The others' mean misses were: HISS 0.36 eV (17%), r²SCAN 0.39 eV (18%). At the Si and Ge of a channel, its barriers counted from H₂ in the gas were on average 0.33 eV too low (21%), and its energies to free an H atom 0.48 eV too high (18%). Some of the measured barriers count from H₂ dissolved in the oxide, which could move that first error by 0.1 eV (6%) either way. Those are all in Si, SiGe, SiC or SiO₂, and no other material's, passivant's or step's energy was checked. In 162 cases drawn at random, a wider search from another seed found a top over 0.1 eV lower in r²SCAN for 11, by up to 1.05 eV (65% of its barrier). In 124 cases, VASP's r²SCAN barrier on the same structures differed by 0.01 eV on average (0.9%).", "notes": ["In r²SCAN another route's end, with the products placed otherwise, lies 0.51 eV under this one's, so the barrier from there is that much higher.", "In HISS the top's final energy lies 0.02 eV under an end's, which stands for it."], "conventions": "The reaction energy is the end's less the start's. Each is this route's own local minimum, with the reactants or the products side by side, and their lowest form can lie well under it. Atoms keep their numbers in the clean stack, but for added ones and the site's own H, which follow those, and z runs across the layers. Each near atom is given in one periodic image, so a bond may cross the cell's edge. An IAO charge is an atom's charge in our DFT code's intrinsic atomic orbitals. This thin cell's gap is wider than the bulk's, so it can hold a carrier on atoms that it would leave in a thick layer.", "bonds_in_HSE06": {"broken": ["Ga149–H286", "Al262–O267"], "formed": ["O267–H286"]}, "barrier_eV": {"HSE06": 2.29, "HISS": 2.44, "r²SCAN": 2.38}, "reverse_barrier_eV": {"HSE06": 0.04, "HISS": 0.0, "r²SCAN": 0.03}, "reaction_energy_eV": {"HSE06": 2.26, "HISS": 2.44, "r²SCAN": 2.35}, "agreement_of_the_functionals": {"spread_of_the_barrier": "0.15 eV, or 7% of HSE06's barrier", "all_give_the_reaction_energy_one_sign": true}, "paths": {"HSE06": {"distance_along_it_angstrom": [0.0, 0.61, 1.31, 1.99, 2.71, 3.04, 3.7], "uncorrected_energy_eV": [0.0, 0.04, 0.62, 2.18, 2.3, 2.29, 2.26], "lengths_angstrom": {"Ga149–H286": [1.64, 1.6, 1.61, 2.06, 2.59, 2.82, 3.04], "Al189–H286": [2.48, 2.58, 2.56, 2.24, 2.17, 2.18, 2.19], "Al211–H286": [2.36, 2.45, 2.32, 2.09, 2.09, 2.14, 2.21], "Al262–O267": [2.24, 2.53, 2.88, 3.16, 2.93, 2.81, 2.58], "O267–H286": [2.62, 2.57, 2.01, 1.18, 1.0, 0.98, 0.98]}}, "r²SCAN": {"distance_along_it_angstrom": [0.0, 0.57, 1.25, 1.91, 2.56, 2.97, 3.38], "uncorrected_energy_eV": [0.0, 0.06, 0.8, 2.26, 2.39, 2.37, 2.35], "lengths_angstrom": {"Ga149–H286": [1.63, 1.6, 1.64, 2.12, 2.6, 2.88, 3.04], "Al189–H286": [2.46, 2.56, 2.5, 2.21, 2.17, 2.19, 2.2], "Al211–H286": [2.37, 2.43, 2.28, 2.08, 2.11, 2.17, 2.22], "Al262–O267": [2.21, 2.5, 2.84, 3.07, 2.87, 2.71, 2.56], "O267–H286": [2.62, 2.53, 1.93, 1.15, 1.0, 0.99, 0.99]}}}, "hydrogen's_vibrations_in_r²SCAN": {"moving_atoms_with_all_others_held": ["H286"], "harmonic_modes_per_cm": {"start": [674, 725, 1611], "top": [564, 1200, 3020], "end": [882, 1136, 3207]}, "note": "The top's unstable mode needs atoms that are held here, so it isn't among these, and the top's zero-point term keeps a mode too many.", "zero_point_energy_to_add_eV": {"barrier": {"H": 0.11, "D": 0.078}, "reverse_barrier": {"H": -0.027, "D": -0.019}, "reaction_energy": {"H": 0.137, "D": 0.097}}}, "rates": {"about": "Estimates as (kT/h) exp(−barrier/kT), with any zero-point term above, and with no entropy or tunnelling. They are for atoms that already lie as at that end, so the supply of a reactant isn't in them. A barrier under 0.15 eV has none, nor has a path with no top between its ends, or an end that is held or that lies over a dip. The isotope ratio is from the harmonic partition functions of the modes above. An error of 0.1 eV is a factor of 18 at 125 °C, and of 6 at 400 °C.", "forward at 125 °C": {"log10_per_second": {"HSE06": -17.5, "HISS": -19.4, "r²SCAN": -18.6}, "spread_in_decades": 1.9, "rate_over_that_with_D_for_every_moving_H": 0.4}, "forward at 400 °C": {"log10_per_second": {"HSE06": -4.8, "HISS": -5.9, "r²SCAN": -5.5}, "spread_in_decades": 1.1, "rate_over_that_with_D_for_every_moving_H": 0.6}}, "electrons_in_HSE06": {"gap of Al₀.₂₅Ga₀.₇₅N, eV": 3.71, "start": {"iao_charges": {"H286": -0.18, "Al211": 1.29, "Al189": 1.26, "Ga149": 0.74, "O267": -0.87}, "localised orbitals over the valence edge of Al₀.₂₅Ga₀.₇₅N": [{"eV": 5.01, "spin": "both", "filling": 0.0, "largest_shares": {"H286": 0.09, "Ga149": 0.06, "Al211": 0.05, "Al189": 0.05}}]}, "top": {"iao_charges": {"H286": 0.38, "Al211": 1.24, "Al189": 1.29, "Ga149": 0.29, "O267": -0.76}, "localised orbitals over the valence edge of Al₀.₂₅Ga₀.₇₅N": [{"eV": 1.76, "spin": "both", "filling": 1.0, "largest_shares": {"Ga149": 0.36, "H286": 0.12, "N131": 0.08, "N134": 0.07}}]}, "end": {"iao_charges": {"H286": 0.38, "Al211": 1.15, "Al189": 1.25, "Ga149": 0.37, "O267": -0.74}, "localised orbitals over the valence edge of Al₀.₂₅Ga₀.₇₅N": [{"eV": 1.44, "spin": "both", "filling": 1.0, "largest_shares": {"Ga149": 0.36, "Al211": 0.11, "N131": 0.08, "N134": 0.07}}]}}, "ends_in_HSE06": {"start": [{"atom": "H286", "bonds_angstrom": {"Ga149": 1.635}}, {"atom": "Al211", "bonds_angstrom": {"O165": 1.73, "O161": 1.753, "O267": 1.8, "O232": 1.841}, "bond_angles_degrees": [85.4, 95.0, 96.4, 114.9, 115.9, 145.0]}, {"atom": "Al189", "bonds_angstrom": {"O261": 1.757, "O267": 1.802, "O234": 1.83, "O233": 1.842, "O246": 1.887}}, {"atom": "Ga149", "bonds_angstrom": {"H286": 1.635, "N131": 1.942, "N134": 1.948, "N133": 1.97}, "bond_angles_degrees": [101.0, 109.3, 109.7, 109.7, 109.8, 116.9]}, {"atom": "O267", "bonds_angstrom": {"Al211": 1.8, "Al189": 1.802, "Al262": 2.237}, "bond_angles_degrees": [82.9, 105.0, 138.5]}], "end": [{"atom": "H286", "bonds_angstrom": {"O267": 0.982}}, {"atom": "Al211", "bonds_angstrom": {"O161": 1.744, "O165": 1.763, "O267": 1.864, "O232": 1.909}, "bond_angles_degrees": [82.4, 89.7, 90.1, 104.9, 124.2, 145.8]}, {"atom": "Al189", "bonds_angstrom": {"O261": 1.737, "O234": 1.836, "O246": 1.838, "O267": 1.841, "O233": 1.849}}, {"atom": "Ga149", "bonds_angstrom": {"N131": 2.018, "N134": 2.066, "N133": 2.145}, "bond_angles_degrees": [98.7, 99.4, 103.0]}, {"atom": "O267", "bonds_angstrom": {"H286": 0.982, "Al189": 1.841, "Al211": 1.864}, "bond_angles_degrees": [96.9, 97.0, 106.9]}]}, "near_atoms_in_HSE06_angstrom": {"start": {"H286": [-0.53, -0.95, -1.07], "O267": [-0.48, 0.45, 1.14], "O154": [1.84, 0.87, -0.68], "Al211": [-1.72, 0.84, -0.1], "O234": [1.14, -1.6, 0.91], "Al189": [-0.61, -1.33, 1.38], "O165": [-0.73, 1.97, -0.95], "Al276": [2.38, -0.67, 0.06], "Al275": [0.8, 2.28, 0.13], "Ga149": [-0.26, -1.01, -2.68], "O176": [-0.39, 3.14, 1.36], "O246": [-2.4, -1.22, 1.94], "N134": [0.24, 0.76, -3.34], "O232": [-2.94, 1.59, 1.06], "O161": [-3.13, 0.25, -0.96], "O233": [-0.13, -1.31, 3.16], "O261": [-0.91, -3.06, 1.32], "Ga150": [-1.08, 2.08, -2.79], "Al262": [-0.27, 0.45, 3.37], "Al204": [-1.85, 2.54, 2.16], "O185": [-1.89, 1.16, 3.26], "Al209": [1.55, -2.29, 2.58], "Al255": [-3.39, 0.21, 2.3], "N131": [-2.02, -1.49, -3.34], "Ga146": [-3.31, -0.16, -2.77], "Al253": [-2.46, -2.95, 2.51], "Al200": [-4.54, 1.23, -0.03]}, "top, those over 0.1 Å from the start": {"H286": [0.0, 0.0, 0.0], "O267": [-0.59, 0.24, 0.76], "Al211": [-1.88, 0.86, -0.34], "O234": [1.11, -1.52, 1.04], "Al189": [-0.68, -1.4, 1.51], "O165": [-0.8, 2.07, -0.98], "Al275": [0.8, 2.38, 0.05], "Ga149": [-0.33, -0.97, -2.38], "O161": [-3.34, 0.26, -1.04], "O233": [-0.24, -1.22, 3.28], "Al262": [-0.28, 0.49, 3.66], "O185": [-1.82, 1.12, 3.14], "Al200": [-4.65, 1.2, -0.07]}, "end, those over 0.1 Å from the start": {"H286": [0.28, 0.24, 0.35], "O267": [-0.48, 0.34, 0.96], "O154": [1.75, 0.86, -0.59], "Al211": [-1.76, 0.71, -0.35], "Al189": [-0.66, -1.45, 1.38], "Al275": [0.81, 2.42, 0.06], "Ga149": [-0.38, -0.95, -2.37], "O232": [-2.88, 1.49, 0.98], "O161": [-3.29, 0.24, -1.05], "O261": [-0.88, -3.17, 1.37], "Al262": [-0.24, 0.42, 3.52], "Al204": [-1.84, 2.49, 2.06], "O185": [-1.81, 1.09, 3.15]}}, "other_routes_in_r²SCAN": ["Its end relaxed to the start's bonds, or most of the way.", "Its top lies 0.08 eV over the given one's.", "Its top lies 0.25 eV over the given one's."], "run_times": ["r²SCAN relaxation in our DFT code (285 atoms): 55 s on 16 vCPUs (AMD EPYC).", "r²SCAN single point with a search for lower states in our DFT code, 4 runs (285 atoms): 111 to 263 s each on 16 vCPUs (AMD EPYC, Intel Xeon).", "sketches of the reaction's routes from a model of springs: 5 s on 2 vCPUs (AMD EPYC).", "searches for saddles and their ends with a learned potential, and not DFT (285 atoms): 61 s on one shared H100.", "r²SCAN single point in our DFT code, 4 runs (285 atoms): 48 to 145 s each on 16 vCPUs (AMD EPYC, Intel Xeon).", "r²SCAN relaxation of a reaction's end in our DFT code, 8 runs (285 atoms): 83 to 354 s each on 16 vCPUs (AMD EPYC, Intel Xeon, Intel Xeon 6975P-C).", "r²SCAN elastic band in our DFT code, 3 runs (285 atoms): 545 to 2,241 s each on 16 vCPUs (AMD EPYC, Intel Xeon).", "HSE06 relaxation in our DFT code (285 atoms): 322 s on 16 vCPUs (AMD EPYC).", "HSE06 single point with a search for lower states in our DFT code (285 atoms): 36 s on one H200.", "HSE06 relaxation of a reaction's end in our DFT code, 2 runs (285 atoms): 518 to 669 s each on 16 vCPUs (AMD EPYC 9755).", "HSE06 elastic band in our DFT code (285 atoms): 2,275 s on 32 vCPUs (Intel Xeon).", "HSE06 single point with a search for lower states in our DFT code, 3 runs (285 atoms): 730 to 1,957 s each on 32 vCPUs (Intel Xeon).", "HISS single point with a search for lower states in our DFT code, 3 runs (285 atoms): 955 to 1,509 s each on 32 vCPUs (AMD EPYC, Intel Xeon).", "HISS single point with a search for lower states in our DFT code (285 atoms): 59 s on one H200.", "r²SCAN displacements of hydrogen in our DFT code, 3 runs (285 atoms): 199 to 550 s each on 16 vCPUs (AMD EPYC, Intel Xeon)."]}